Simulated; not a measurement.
{"formula": "Na3ReCl7", "space_group": "Cm", "property": "relaxed structure and formation energy", "method": {"name": "r²SCAN+rVV10", "program": "dft"}, "notes": ["The values with spin–orbit coupling rest on a further run, with no atom moved and the spins started along c. All the others leave it out.", "The hull is built from a list of measured and predicted phases of these elements, in the same method. Most of those were relaxed by a learned potential and then loosely by DFT, which in a few left the potential's cell as it was.", "In our tests the cohesive energies of 22 transition metals missed by 0.4 eV per atom on average, and a compound carries its elements' errors in proportion.", "A label such as Na1 counts that element's sites, in the structure's order.", "The formation energy is relative to bcc Na, hcp Re and Cl₂ molecules.", "Our list of phases has no other structure of this formula, so none was compared.", "Its gap is called direct or indirect in the zone of the magnetic cell, which is twice as large as the crystal's primitive cell and folds its bands.", "Without a U, the gap in r²SCAN+rVV10 of a compound with moments on an open d shell can be several times too narrow.", "With spin–orbit coupling a gap in r²SCAN+rVV10 is usually too narrow, so it needn't be nearer the real one than the gap without.", "The magnetic orders were compared without spin–orbit coupling, which is strong on Re, and can change which is lowest.", "r²SCAN+rVV10 can choose the wrong magnetic order, or give one to a crystal that really has none."], "structure": {"cell": {"a": 10.729, "b": 8.537, "c": 6.608, "beta": 94.6}, "sites": [["Na", "2a", 0, 0, 0], ["Na", "4b", 0.1732, 0.2677, 0.4726], ["Re", "2a", 0.6595, 0, 0.9709], ["Cl", "2a", 0.0753, 0, 0.3883], ["Cl", "2a", 0.5344, 0, 0.2478], ["Cl", "2a", 0.7939, 0, 0.6953], ["Cl", "4b", 0.0332, 0.3041, 0.8037], ["Cl", "4b", 0.29, 0.3037, 0.1233]], "relaxed_in": "r²SCAN+rVV10", "before_relaxation": {"source": "a calculated one from the Alexandria database", "space_group": "Cm", "cell": {"a": 11.288, "b": 8.829, "c": 6.737, "beta": 96.68}, "sites": [["Na", "2a", 0, 0, 0], ["Na", "4b", 0.1785, 0.27, 0.4633], ["Re", "2a", 0.6711, 0, 0.9639], ["Cl", "2a", 0.1007, 0, 0.3734], ["Cl", "2a", 0.5513, 0, 0.2297], ["Cl", "2a", 0.7974, 0, 0.6953], ["Cl", "4b", 0.0498, 0.3077, 0.7961], ["Cl", "4b", 0.2978, 0.3106, 0.1222]]}}, "values": {"formation_energy_eV_per_atom": -1.538, "energy_above_hull_meV_per_atom": 79, "cohesive_energy_eV_per_atom": 3.41, "band_gap_eV": 2.08, "gap_is_direct": false, "least_direct_gap_eV": 2.11, "density_g_per_cm3": 2.77, "volume_Å3_per_atom": 27.42, "magnetic_order": "antiferromagnetic", "kind_of_order_is_decided_in_this_method": true, "net_moment_μB_per_formula_unit": 0.0, "formation_energy_with_spin_orbit_eV_per_atom": -1.532, "band_gap_with_spin_orbit_eV": 1.83, "dimensions_of_bonding": 3, "is_polar": true, "nearest_neighbours_Å": {"Re–Cl": 2.35, "Na–Cl": 2.56}, "neighbours": {"Na1": "6 Cl at 2.63 to 2.97 Å", "Na2": "5 Cl at 2.56 to 2.83 Å", "Re": "6 Cl at 2.35 to 2.41 Å [ReCl₆ octahedron]", "Cl1": "3 Na (2 at 2.56 and 1 at 2.63 Å)", "Cl2, Cl4 and Cl5": "1 Re at 2.35 to 2.37 Å and 2 Na at 2.73 to 2.97 Å", "Cl3": "1 Re at 2.41 Å and 3 Na (2 at 2.73 and 1 at 2.87 Å)"}, "shortest_distances_of_other_pairs_Å": {"Na–Re": 3.64, "Na–Na": 3.97}, "lowest_mixture_of_other_formulas": [{"formula": "Na2ReCl6", "space_group": "P2_1/c", "share_of_atoms": 0.818, "formation_energy_eV_per_atom": -1.499, "structure_is_from": "Alexandria"}, {"formula": "NaCl", "space_group": "Fm-3m", "share_of_atoms": 0.182, "formation_energy_eV_per_atom": -2.147, "structure_is_from": "the Materials Project"}], "energy_above_that_mixture_meV_per_atom": 79}, "notes_on_the_results": {"notes": ["DFT reaches this structure both by itself and after a learned potential has taken the relaxation's first steps. No distortion of lower symmetry was looked for, except any that an order of spins or orbitals brings, so the crystal may be unstable against one.", "Through its 6 Cl, Na1 shares a face with 1 Re, and corners with 8 Na (Na–Cl–Na 108 to 135°) and 2 Re. Through its 5 Cl, Na2 shares edges with 1 Na and 2 Re, and corners with 5 Na (Na–Cl–Na 108 to 135°). Through its 6 Cl, Re shares a face with 1 Na, edges with 4 Na, and corners with 2 Na."], "on_the_method": {"known_error": "On compounds with a large volume per atom in our tests, it missed measured formation enthalpies by 0.06 eV per atom and volumes by 1.7% on average. Its competing phases and elements may have used any of our builds. Put on one zero, their energies agreed within 0.13 meV per atom in nine of ten, but about one magnetic run in fifty ended in another state."}}, "run_times": {"relaxation_and_ground_state": ["The learned potential PET-MAD, first guess at the structure, which DFT may not use (11 atoms): 13 s on 4 vCPUs (Intel Xeon).", "r²SCAN+rVV10 single point, 8 runs (11 atoms): from 12 s (24 k-points, light settings) to 28 s (30 k-points, spin-polarised) on 4 vCPUs (Intel Xeon), summing to 2.8 min.", "r²SCAN+rVV10 single point, 8 runs (spin-polarised): from 10 s (22 atoms, 12 k-points, light settings) to 33 s (11 atoms, 147 k-points) on 16 vCPUs (Intel Xeon), summing to 2.5 min.", "r²SCAN+rVV10 relaxation, 2 runs (11 atoms, spin-polarised): 11 s (24 k-points, 5 steps) and 28 s (30 k-points, 8 steps) on 16 vCPUs (Intel Xeon).", "r²SCAN+rVV10 single point with band energies, 3 runs (22 atoms, spin-polarised): from 19 s (16 k-points, bands at 10 k-points) to 51 s (72 k-points, bands at 51 k-points) on 16 vCPUs (Intel Xeon), summing to 1.9 min.", "r²SCAN+rVV10+SOC single point with band energies, 2 runs (22 atoms, 16 k-points): 72 s (with a search for the band edges over many further k-points) and 77 s (bands at 10 k-points) on 16 vCPUs (Intel Xeon).", "Together these used 2.2 vCPU-hours."]}}